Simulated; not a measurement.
{"formula": "Ba2NdNbO6", "space_group": "C2/m", "property": "lattice thermal conductivity", "of": {"temperature_K": 300}, "method": {"name": "the phonons' Boltzmann equation by relaxation times, with three-phonon and isotope scattering, and wave-like tunnelling between branches, on forces from r²SCAN", "program": "Our DFT code and phono3py 4.13, with our own scripts for the force constants", "known_error": "In our tests near 300 K, some in PBEsol, crystals that were too anharmonic for this method or had imaginary modes came out at 0.3 to 4 times the measured value."}, "notes": ["Wavevectors q are in the reciprocal axes of the conventional cell.", "Our tests of these vibrations against measurement had no crystal with a partly filled 4f shell in the core.", "The remaining notes are on the crystal's structure and ground state.", "Nd is calculated as trivalent, with its 4f electrons held in the core, so their moment and levels are left out. Its PAW file is pslibrary's, regenerated with an added f projector that was set by agreement with VASP.", "The gap in r²SCAN is usually too narrow, but the 4f levels that are left out, above all Pr's and Tb's, can really lie inside a wide gap, and make the real one narrower still."], "caution": "Some of these results are doubtful; see the notes after them.", "values": {"conductivity_W_per_m_K": null}, "structure": {"cell": {"a": 10.483, "b": 6.064, "c": 6.119, "beta": 125.28}, "sites": [["Ba", "4i", 0.2486, 0, 0.7434], ["Nd", "2a", 0, 0, 0], ["Nb", "2d", 0, 0.5, 0.5], ["O", "4i", 0.271, 0, 0.2061], ["O", "8j", 0.0351, 0.2678, 0.3072]], "relaxed_in": "r²SCAN", "starting_structure": "a measured one from the Crystallography Open Database"}, "ground_state": {"method": "r²SCAN", "program": "our DFT code", "energy_above_hull_meV_per_atom": 0, "magnetic_order_without_4f_moments": "none"}, "notes_on_the_results": {"notes": ["The conductivity isn't settled, since the fitted force constants give imaginary phonons, among them one of 15i cm⁻¹ at q = (1/2, 0, 0) (in the Brillouin zone of C2/m), moving the atoms mostly along b, with 49% of its kinetic energy on Ba and 41% on O (38% on O2), so the crystal may be unstable at 0 K in this method, though the error from the fit or the k-points can be as large in a soft mode.", "With the imaginary modes simply left out, phono3py gives 1.4 W/(m K) at 300 K, as a mean over directions, with principal values from 1.3 to 1.4. That is by relaxation times and tunnelling, and without four-phonon scattering. It may be far off, and counts as no value. In our test in DFT, five real crystals with modes of up to 110i cm⁻¹ came out at 0.3 to 1.9 times their measured conductivities.", "The 4f levels that are held in the core, which scatter phonons in a real crystal, are left out. An element's sites are numbered in the order in which the structure lists them.", "A separate calculation of its harmonic spectrum, by frozen waves, found no imaginary mode at its own wavevectors."]}, "run_times": {"this_property": ["Drawing of randomly displaced supercells: 2 s on 4 vCPUs (AMD EPYC).", "Our DFT code, r²SCAN single point, 120 runs: from 11 s (30 atoms, 4 k-points) to 32 s (40 atoms, 2×2×2 k-mesh) on 4 vCPUs (AMD EPYC), summing to 39 min.", "Our DFT code, r²SCAN single point, 26 runs (50 atoms): from 9 s to 17 s (both of those: 2×2×2 k-mesh) on 16 vCPUs (AMD EPYC), summing to 5.5 min.", "Our DFT code, r²SCAN DFPT permittivity and Born charges with their ground state (10 atoms, 4×4×4 k-mesh, 4×4×4 k-mesh for the field's response in a reduced basis, 288-point k-mesh for the sum of the electric susceptibility): 87 s on 16 vCPUs (AMD EPYC).", "phono3py, harmonic phonons, after a fit of force constants to given forces (10 atoms, 990 q-points): 52 s on 16 vCPUs (AMD EPYC).", "phono3py, phonon Boltzmann transport by relaxation times with three-phonon scattering, after a fit of force constants to given forces (10 atoms, 990 q-points): 3.7 min on 16 vCPUs (AMD EPYC).", "Together these used 5.7 vCPU-hours."]}}